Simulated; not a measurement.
{"formula": "Y2Pt6Si", "space_group": "C2/m", "property": "relaxed structure and formation energy", "method": {"name": "r²SCAN", "program": "our DFT code", "known_error": "On alloys and other crystals with few anions or none in our tests, it missed measured formation enthalpies by 0.05 eV per atom and volumes by 1.5% on average. Its competing phases and elements may have used one too. Put on one zero, their energies agreed within 0.13 meV per atom in nine of ten, but about one magnetic run in fifty ended in another state."}, "notes": ["A learned potential took the relaxation's first steps, and DFT finished it. No distortion of lower symmetry was looked for, except any that an order of spins or orbitals brings, so the crystal may be unstable against one.", "The values with spin–orbit coupling rest on a further run, with no atom moved. All the others leave it out. In our tests on six compounds, our DFT code and VASP differed by 0.01 eV per atom on average in the coupling's effect on the formation energy.", "The hull is built from a list of measured and predicted phases of these elements, in the same method. Most of those were relaxed by a learned potential and then loosely by DFT, which in a few left the potential's cell as it was.", "In our tests the cohesive energies of 22 transition metals missed by 0.4 eV per atom on average, and a compound carries its elements' errors in proportion.", "The states at the Fermi level are averaged over about 0.1 eV.", "A label such as Pt1 counts that element's sites, in the structure's order.", "The formation energy is relative to hcp Y (ferromagnetic in r²SCAN, unlike the real metal; the moments lower that metal by about 40 meV per Y atom), fcc Pt and diamond Si."], "values": {"formation_energy_eV_per_atom": -1.145, "energy_above_hull_meV_per_atom": 29, "cohesive_energy_eV_per_atom": 6.37, "band_gap_eV": 0.0, "states_at_fermi_level_per_eV_per_atom": 0.34, "unenhanced_sommerfeld_coefficient_mJ_per_K2_per_mol_of_atoms": 0.8, "density_g_per_cm3": 14.38, "volume_Å3_per_atom": 17.66, "magnetic_order": "none", "formation_energy_with_spin_orbit_eV_per_atom": -1.107, "band_gap_with_spin_orbit_eV": 0.0, "states_at_fermi_level_with_spin_orbit_per_eV_per_atom": 0.34, "dimensions_of_bonding": 3, "is_polar": false, "nearest_neighbours_Å": {"Pt–Si": 2.39, "Y–Pt": 2.94}, "neighbours": {"Y": "11 Pt (9 at 2.94 to 3.08 and 2 at 3.62 Å), 3 Si (1 at 3.32 and 2 at 3.33 Å) and 3 Y (1 at 3.62 and 2 at 3.63 Å)", "Pt1": "1 Si at 2.39 Å, 7 Pt at 2.74 to 2.98 Å and 3 Y (2 at 2.94 and 1 at 3.03 Å)", "Pt2": "1 Si at 2.44 Å, 6 Pt at 2.74 to 2.85 Å and 4 Y (3 at 2.94 to 3.08 and 1 at 3.62 Å)", "Si": "6 Pt (2 at 2.39 and 4 at 2.44 Å) and 6 Y (2 at 3.32 and 4 at 3.33 Å) [icosahedron]"}, "lowest_mixture_of_other_formulas": [{"formula": "YPt3Si", "space_group": "P4mm", "share_of_atoms": 0.556, "formation_energy_eV_per_atom": -1.163, "structure_is_by_analogy": true}, {"formula": "YPt3", "space_group": "Pm-3m", "share_of_atoms": 0.444, "formation_energy_eV_per_atom": -1.057, "structure_is_from": "the Materials Project"}], "energy_above_that_mixture_meV_per_atom": -30}, "structure": {"cell": {"a": 9.628, "b": 5.586, "c": 6.101, "beta": 104.3}, "sites": [["Y", "4i", 0.3557, 0, 0.1414], ["Pt", "4i", 0.1226, 0, 0.7037], ["Pt", "8j", 0.1325, 0.2547, 0.3048], ["Si", "2a", 0, 0, 0]], "relaxed_in": "r²SCAN", "before_relaxation": {"source": "a calculated one from the Alexandria database", "space_group": "C2/m", "cell": {"a": 9.707, "b": 5.637, "c": 6.12, "beta": 104.41}, "sites": [["Y", "4i", 0.3553, 0, 0.1426], ["Pt", "4i", 0.1226, 0, 0.7039], ["Pt", "8j", 0.1323, 0.2557, 0.3047], ["Si", "2a", 0, 0, 0]]}}, "notes_on_the_results": {"notes": ["The crystal lies 29 meV per atom above another structure of this formula, one built by analogy with a form of Y₂Pt₆B, in space group R-3m. That structure has a formation energy of −1.175 eV per atom and 17.6 Å³ per atom, and is listed with 9 atoms in its primitive cell. On its own mesh of k-points, that structure's gap is zero in r²SCAN.", "The relaxed crystal is itself among the listed phases, one from Alexandria.", "No lower state came from starting with parallel spins."]}, "run_times": {"relaxation_and_ground_state": ["The learned potential PET-MAD, first guess at the structure, which DFT may not use (9 atoms): 13 s on 4 vCPUs (Intel Xeon).", "Our DFT code, r²SCAN single point, 2 runs (9 atoms): 13 s (240 k-points, light settings) and 21 s (4×4×4 k-mesh, spin-polarised) on 4 vCPUs (AMD EPYC).", "Our DFT code, r²SCAN single point, 3 runs (9 atoms): from 9 s (240 k-points, spin-polarised, light settings) to 13 s (567 k-points) on 16 vCPUs (AMD EPYC), summing to 31 s.", "Our DFT code, r²SCAN relaxation, 2 runs (9 atoms): 17 s (240 k-points, 6 steps) and 22 s (567 k-points, 4 steps) on 16 vCPUs (AMD EPYC).", "Our DFT code, r²SCAN single point with band energies (9 atoms, 294 k-points, bands at 375 k-points): 15 s on 16 vCPUs (AMD EPYC).", "Our DFT code, r²SCAN single point with density of states (9 atoms, 135 k-points, 1,080-point k-mesh for the density of states): 11 s on 16 vCPUs (AMD EPYC).", "Our DFT code, r²SCAN+SOC single point with density of states (9 atoms, 135 k-points, 1,080-point k-mesh for the density of states): 33 s on 16 vCPUs (AMD EPYC).", "Together these used 38 vCPU-minutes."]}}